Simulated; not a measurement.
{"formula": "C10H8CoN2S2", "space_group": "C2/c", "property": "magnetic ground state among collinear orders", "method": {"name": "r²SCAN+rVV10", "program": "dft", "known_error": "On insulators without a U in our tests, it told rightly whether a magnet has a net moment or is an antiferromagnet in 124 of 135, missed measured ordered moments by 0.4 μB on average, and gave an order to 9 of 22 that really have none. Its competing phases and elements may have used one too. Put on one zero, their energies agreed within 0.13 meV per atom in nine of ten, but about one magnetic run in fifty ended in another state."}, "notes": ["The moments are spins alone, and a site's is that within a sphere whose radius is about 0.4 of its atom's shortest bond.", "Without a U, the gap in r²SCAN+rVV10 of a compound with moments on an open d shell can be several times too narrow."], "caution": "Some of these results are doubtful; see the notes after them.", "values": {"magnetic_order": "antiferromagnetic", "kind_of_order_is_decided_in_this_method": true, "net_moment_μB_per_formula_unit": 0.0, "site_moments_μB": {"Co": [2.27, -2.27], "S": [0.04, -0.04]}, "list_of_orders": [{"order": "the ground state's order (spins opposed in all of the Co–Co pairs at 5.62 Å and none at 7.06 Å)", "energy_meV_per_magnetic_atom": -1.8}, {"order": "spins opposed in none of the Co–Co pairs at 5.62 Å and all at 7.06 Å", "energy_meV_per_magnetic_atom": -1.8}, {"order": "spins opposed in half of the Co–Co pairs at 5.62 Å and half at 7.06 Å", "energy_meV_per_magnetic_atom": -1.7}, {"order": "spins opposed in none of the Co–Co pairs at 5.62 Å and half at 7.06 Å", "energy_meV_per_magnetic_atom": -1.2}, {"order": "parallel spins", "energy_meV_per_magnetic_atom": 0}]}, "structure": {"cell": {"a": 10.443, "b": 10.743, "c": 9.808, "beta": 99.33}, "sites": [["N", "8f", 0.1449, -0.0103, 0.3195], ["H", "8f", 0.0927, 0.4703, 0.4362], ["H", "8f", 0.078, 0.1116, 0.1603], ["H", "8f", 0.2472, 0.2365, 0.7812], ["H", "8f", 0.228, 0.1149, 0.9884], ["Co", "4e", 0, 0.872, 0.25], ["C", "8f", 0.1499, 0.3406, 0.6048], ["C", "8f", 0.1629, 0.4484, 0.527], ["C", "8f", 0.1539, 0.0954, 0.2479], ["C", "8f", 0.2476, 0.3196, 0.7188], ["C", "8f", 0.2361, -0.0295, 0.4314], ["S", "8f", -0.0193, 0.2408, 0.9388]], "relaxed_in": "r²SCAN+rVV10", "starting_structure": "a measured one from the Crystallography Open Database"}, "ground_state": {"method": "r²SCAN+rVV10", "program": "dft", "energy_above_hull_meV_per_atom": 228}, "notes_on_the_results": {"notes": ["By their coarse meshes of k-points, the list's energies can be several meV off.", "The crystal's relaxation moved far from the starting structure.", "Its volume ends 10% smaller and its cell's c ends 15% shorter than in the measured structure from which it began. The calculation leaves out thermal and zero-point expansion.", "Spins are opposed in all of the Co–Co pairs at 5.62 Å and in none at 7.06 Å. The spins form alternating (1 0 −1) layers, 3.9 Å apart.", "This is the lowest state found from 16 collinear starts. The list's distances and energies, per Co, are from rougher runs with fewer k-points, on the structure relaxed from parallel spins. With the full k-points, and relaxed only where that promised a gain, this state lies 1.7 meV per Co below parallel spins. Relaxing this order promised next to no gain, so its structure is the one to which the parallel start relaxed. The list leaves out further states, from −1.1 up."]}}